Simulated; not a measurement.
{"title": "The residual resistivity of RuAl (CsCl type) with Si on sites of Al, 11.8 for each 100 of all its sites, which is 24% of its Al sites", "composition, at.%": {"Ru": 50.0, "Al": 38.2, "Si": 11.8}, "the perfect crystal": "RuAl (CsCl type), Pm-3m (221)", "series": ["The residual resistivity of RuAl (CsCl type) with Si on sites of Al", "The residual resistivity of RuAl (CsCl type) with defects, about 12 for each 100 of all the crystal's sites", "The residual resistivity of aluminides with Si on sites of Al, about 12 for each 100 of all the crystal's sites"], "method": "The Kubo–Greenwood formula, summed by our own script on the levels and velocities of plane-wave PAW DFT in VASP 6.6.1, in r²SCAN, PBEsol and LDA, all on structures that PBEsol relaxed at 400 eV on 2×2×2 k-points. Each method has one self-consistent run on each cell, on 8 other inequivalent k-points, at 400 eV, with a Gaussian smearing of 0.1 eV and the PBE PAW datasets Al, Si and Ru. The runs have no spin, and no moments were tried. A periodic cell conducts perfectly by itself, so each one's conductivity, as a mean over directions, was summed with an added scattering rate η of 0.1 to 0.5 eV (a Lorentzian's half width), and fitted to 1/(ρ + aη) + cη. The result is the cells' mean ρ, and the extrapolation is our own. The atoms are at rest, so it leaves out phonons, as well as grain boundaries, surfaces, spin–orbit coupling and localisation beyond the cell.", "structures found by": "Three supercells of different shapes each had 106 Ru and 106 Al sites. In each, 25 random Al atoms were replaced by Si. Each cell was shaken and relaxed on the learned potential PET-MAD, and PBEsol then relaxed its atoms and its cell. The disorder is frozen in, and wasn't annealed. We didn't calculate whether the crystal would hold so much, or would hold it in this form, so a real film may instead have other defects, clusters or a second phase.", "our tests": "We compared about 680 of our results with about 3 defects for each 100 sites, in PBEsol, with the dilute limit by another method and program, which they needn't match exactly. In hosts with ample carriers, about 530 defects with no spin gave a median of 0.99 times that limit, with four fifths between 0.78 and 1.22 times, and all between 0.3 and 2.5. Another 70 weak scatterers, whose limit is under 5 µΩ·cm, gave 0.8 to 2.3 times, and 34 that were run with spin 0.2 to 1.9. In semimetals and other hosts with few carriers, 46 gave 0.1 to 3.3 times. That leaves out the cases that we call unresolved and ten whose guests lay in another place, and no larger amount was compared. The functionals share these errors, so their spread is no bound on them.", "lab check": "This method narrowly passed its lab check on crystals. r²SCAN (or PBEsol, for three with moments) was off by a factor of 1.32 on average, where our limit for passing is 1.35, against the measured residual resistivities of 21 crystals with 2 to 26% of vacancies or solutes. It gave 0.6 to 1.3 times the measured value, but 3.5 times for one nitride whose perfect crystal is unstable. It put in the right order all ten pairs that differ only in amount, and whose measured values differ by over 20%. None had interstitials or exchanged atoms, and none was of NiAl, TiN, Ru, Mo, Rh or Ir.", "results": {"r²SCAN": {"the residual resistivity, in µΩ·cm": 4.4, "the same from each cell alone, µΩ·cm": [3.8, 4.7, 4.7], "the same from η of 0.2 to 0.6 eV, µΩ·cm": 4.9, "the same for the perfect crystal, which should give zero, µΩ·cm": 0.2, "states at the Fermi level, per eV and atom": 0.67, "the perfect crystal's states there": 0.78}, "PBEsol": {"the residual resistivity, in µΩ·cm": 4.2, "the same from each cell alone, µΩ·cm": [3.6, 4.6, 4.4], "the same from η of 0.2 to 0.6 eV, µΩ·cm": 4.7, "the same for the perfect crystal, which should give zero, µΩ·cm": 0.2, "states at the Fermi level, per eV and atom": 0.7, "the perfect crystal's states there": 0.81}, "LDA": {"the residual resistivity, in µΩ·cm": 4.2, "the same from each cell alone, µΩ·cm": [3.6, 4.6, 4.4], "the same from η of 0.2 to 0.6 eV, µΩ·cm": 4.7, "the same for the perfect crystal, which should give zero, µΩ·cm": 0.2, "states at the Fermi level, per eV and atom": 0.7, "the perfect crystal's states there": 0.81}}, "the methods' range, as % of their mean": 5, "the resistivity over the number of defects for each 100 of all the sites, µΩ·cm": {"r²SCAN": 0.37, "PBEsol": 0.36, "LDA": 0.36}, "the relaxed cells, in PBEsol": {"density, g/cm³": 8.23, "the perfect crystal's density, g/cm³": 8.06, "swelling over the perfect crystal with as many sites, % by volume (unsure by 0.5 points or more)": -1.9, "the largest principal strain of any cell against the perfect crystal, at equal volumes, % (unsure by up to 2 points)": 0.2, "rms move of the atoms from their sites, Å": 0.05, "shortest and typical distance from an atom of the first element to the nearest of the second, Å": {"Si–Si": [2.97, 3.04], "Si–Al": [2.9, 2.94], "Si–Ru": [2.45, 2.49], "Al–Al": [2.88, 2.92], "Al–Ru": [2.51, 2.55], "Ru–Ru": [2.79, 2.89]}}, "the first cell": {"vectors, Å": [[-0.002, -11.819, 5.911], [2.961, -5.915, -11.833], [14.805, 2.958, 2.958]], "atoms, Å": [["Al", 4.45, -10.38, -7.42], ["Al", 4.43, -16.25, -4.43], ["Al", 4.45, -13.32, -4.47], ["Al", 4.44, -10.31, -1.46], ["Al", 4.45, -10.36, 1.47], ["Al", 4.42, -10.32, 4.44], ["Al", 4.44, -7.37, -4.42], ["Al", 4.44, -7.41, -1.51], ["Al", 4.45, -7.39, 1.48], ["Al", 4.44, -7.38, 4.44], ["Al", 4.47, -4.44, -7.39], ["Al", 4.44, -4.41, 1.51], ["Al", 7.37, -10.34, -7.39], ["Al", 4.41, -13.3, 1.48], ["Al", 4.42, -1.48, 1.51], ["Al", 7.39, -16.26, -4.44], ["Al", 7.37, -13.28, -4.44], ["Al", 7.43, -13.29, -1.51], ["Al", 7.43, -10.37, -4.44], ["Al", 7.38, -10.36, -1.49], ["Al", 7.4, -10.33, 1.44], ["Al", 7.43, -7.39, -7.43], ["Al", 7.39, -7.38, -1.46], ["Al", 7.4, -7.39, 1.48], ["Al", 7.4, -7.38, 4.41], ["Al", 7.41, -4.43, -7.42], ["Al", 7.43, -4.42, -1.46], ["Al", 7.39, -4.46, 1.43], ["Al", 7.42, -1.52, -1.49], ["Al", 10.36, -7.36, -7.35], ["Al", 10.36, -4.43, -10.33], ["Al", 10.36, -13.34, -1.48], ["Al", 10.33, -10.31, -4.44], ["Al", 10.36, -10.32, 1.51], ["Al", 10.39, -10.36, 4.44], ["Al", 10.39, -7.39, -4.44], ["Al", 10.36, -7.35, -1.5], ["Al", 10.35, -7.4, 1.48], ["Al", 10.36, -7.38, 4.45], ["Al", 13.35, -13.32, -4.44], ["Al", 10.34, -4.43, -7.39], ["Al", 10.38, -4.47, -4.44], ["Al", 10.34, -4.42, -1.49], ["Al", 10.36, -4.42, 1.49], ["Al", 10.4, -4.41, 4.41], ["Al", 10.36, -1.47, -1.44], ["Al", 10.36, -1.46, 1.49], ["Al", 13.3, -7.4, -7.4], ["Al", 10.33, 1.47, 1.48], ["Al", 13.33, -13.29, -1.49], ["Al", 13.33, -10.36, -1.46], ["Al", 13.33, -10.36, 1.47], ["Al", 13.34, -10.36, 4.39], ["Al", 13.3, -7.37, -4.44], ["Al", 13.34, -7.4, -1.5], ["Al", 13.33, -7.39, 1.45], ["Al", 13.32, -7.38, 4.45], ["Al", 13.32, -7.37, 7.4], ["Al", 13.33, -4.44, -7.4], ["Al", 13.34, -4.42, -4.43], ["Al", 13.3, -4.42, -1.49], ["Al", 13.33, -4.45, 1.48], ["Al", 13.32, -4.45, 4.41], ["Al", 13.33, -1.48, -4.43], ["Al", 13.3, -1.48, -1.51], ["Al", 16.29, -4.41, -7.35], ["Al", 16.29, -13.32, -1.51], ["Al", 16.27, -10.32, 1.5], ["Al", 1.49, -13.29, 1.48], ["Al", 16.26, -7.4, -1.47], ["Al", 1.49, -10.35, -1.5], ["Al", 1.49, -10.36, 1.48], ["Al", 1.47, -10.34, 4.44], ["Al", 16.27, -4.44, -4.47], ["Al", 1.49, -7.38, -1.46], ["Al", 1.46, -7.37, 1.48], ["Al", 4.46, -13.29, -7.39], ["Al", 1.48, -4.43, -1.46], ["Al", 1.51, -4.42, 1.46], ["Al", 1.48, -1.5, -1.49], ["Al", 4.43, -7.41, -10.4], ["Si", 4.44, -13.31, -1.48], ["Si", 4.44, -10.34, -4.45], ["Si", 4.44, -7.38, -7.38], ["Si", 4.44, -4.44, -4.49], ["Si", 4.45, -4.48, -1.46], ["Si", 4.46, -1.43, -1.48], ["Si", 7.4, -10.35, 4.43], ["Si", 7.4, -7.44, -4.45], ["Si", 10.36, -13.29, -4.45], ["Si", 7.42, -4.42, -4.43], ["Si", 10.36, -10.35, -7.39], ["Si", 7.35, -13.26, 1.48], ["Si", 7.39, -1.48, 1.47], ["Si", 10.36, -10.35, -1.49], ["Si", 10.4, -1.48, -4.44], ["Si", 13.27, -10.34, -4.44], ["Si", 16.33, -10.37, -4.48], ["Si", 13.34, -1.52, 1.42], ["Si", 13.32, -1.47, 4.45], ["Si", 13.33, 1.53, 1.49], ["Si", 16.29, -10.34, -1.44], ["Si", 16.29, -7.34, -4.4], ["Si", 16.3, -4.48, -1.49], ["Si", 16.3, -1.49, -4.48], ["Si", 1.45, -4.38, -4.38], ["Ru", 17.67, -8.82, -5.9], ["Ru", 14.79, 2.93, 2.95], ["Ru", 2.89, -14.71, -5.9], ["Ru", 2.94, -14.75, -2.92], ["Ru", 2.9, -11.8, -5.93], ["Ru", 3.0, -11.84, -3.01], ["Ru", 3.0, -11.87, -0.05], ["Ru", 2.99, -11.87, 2.98], ["Ru", 2.95, -8.89, -8.85], ["Ru", 2.98, -8.86, -5.94], ["Ru", 2.97, -8.87, -3.03], ["Ru", 2.96, -8.86, -0.01], ["Ru", 2.95, -8.87, 2.95], ["Ru", 2.98, -5.92, -8.8], ["Ru", 2.94, -5.9, -5.89], ["Ru", 2.95, -5.86, -3.04], ["Ru", 2.98, -5.89, -0.04], ["Ru", 2.95, -5.91, 2.95], ["Ru", 2.97, -3.04, -5.91], ["Ru", 3.04, -3.03, -2.96], ["Ru", 3.03, -2.95, -0.07], ["Ru", 2.99, -0.03, -0.02], ["Ru", 5.92, -14.78, -5.91], ["Ru", 5.89, -14.74, -2.91], ["Ru", 5.88, -11.77, -5.88], ["Ru", 5.86, -11.81, -2.95], ["Ru", 5.93, -11.9, -0.01], ["Ru", 5.95, -11.86, 2.98], ["Ru", 5.88, -8.83, -8.85], ["Ru", 5.89, -8.82, -5.9], ["Ru", 5.93, -8.86, -3.03], ["Ru", 5.92, -8.86, -0.01], ["Ru", 5.95, -8.91, 2.98], ["Ru", 5.97, -8.86, 5.92], ["Ru", 5.88, -5.94, -8.84], ["Ru", 5.92, -5.91, -5.86], ["Ru", 5.91, -5.83, -3.02], ["Ru", 5.88, -5.88, -0.05], ["Ru", 5.94, -5.87, 2.99], ["Ru", 5.93, -2.97, -5.84], ["Ru", 5.88, -2.99, -2.97], ["Ru", 5.88, -2.92, -0.04], ["Ru", 5.98, -2.95, 2.95], ["Ru", 5.95, -0.03, -0.03], ["Ru", 8.9, -14.75, -2.99], ["Ru", 8.93, -11.83, -5.92], ["Ru", 8.95, -11.82, -2.95], ["Ru", 8.91, -11.86, 0.03], ["Ru", 8.85, -11.86, 2.92], ["Ru", 8.87, -8.87, -5.93], ["Ru", 8.88, -8.86, -2.96], ["Ru", 8.92, -8.91, -0.05], ["Ru", 8.85, -8.91, 3.0], ["Ru", 8.83, -8.86, 5.91], ["Ru", 8.91, -5.94, -8.91], ["Ru", 8.8, -5.91, -5.87], ["Ru", 8.8, -5.92, -3.02], ["Ru", 8.88, -5.91, 0.0], ["Ru", 8.86, -5.87, 2.99], ["Ru", 8.83, -2.93, -5.83], ["Ru", 8.85, -2.92, -3.04], ["Ru", 8.86, -2.92, 0.03], ["Ru", 8.82, -2.95, 2.96], ["Ru", 8.83, 0.01, -0.02], ["Ru", 11.82, -14.74, -2.99], ["Ru", 11.83, -11.81, -5.88], ["Ru", 11.83, -11.8, -2.99], ["Ru", 11.79, -11.82, -0.02], ["Ru", 11.81, -11.85, 2.93], ["Ru", 11.85, -8.93, -5.93], ["Ru", 11.86, -8.92, -2.96], ["Ru", 11.82, -8.89, -0.04], ["Ru", 11.84, -8.86, 2.96], ["Ru", 11.86, -8.89, 5.93], ["Ru", 11.82, -5.94, -8.9], ["Ru", 11.85, -5.9, -5.93], ["Ru", 11.85, -5.91, -2.96], ["Ru", 11.85, -5.91, -0.01], ["Ru", 11.83, -5.91, 2.96], ["Ru", 11.82, -5.84, 5.98], ["Ru", 11.82, -2.93, -5.89], ["Ru", 11.8, -2.93, -2.98], ["Ru", 11.87, -2.93, 0.03], ["Ru", 11.9, -2.88, 2.97], ["Ru", 11.91, 0.01, 0.06], ["Ru", 11.93, -0.02, 2.94], ["Ru", 14.82, -14.81, -2.98], ["Ru", 14.82, -11.73, -2.98], ["Ru", 14.86, -11.83, -0.01], ["Ru", 14.88, -11.89, 2.95], ["Ru", 14.84, -8.86, -5.86], ["Ru", 14.86, -8.92, -3.04], ["Ru", 14.83, -8.89, -0.05], ["Ru", 14.81, -8.86, 2.95], ["Ru", 14.78, -8.9, 5.94], ["Ru", 14.86, -5.98, -5.93], ["Ru", 14.86, -5.91, -2.97], ["Ru", 14.84, -5.87, -0.04], ["Ru", 14.81, -5.91, 2.95], ["Ru", 14.78, -5.88, 5.94], ["Ru", 14.82, -2.93, -5.89], ["Ru", 14.92, -2.94, -2.92], ["Ru", 14.85, -2.93, -0.04], ["Ru", 14.75, -2.89, 2.96], ["Ru", 14.79, -0.02, 0.03], ["Ru", 14.72, -0.02, 2.93]]}, "run_times": ["relaxations with the learned potential PET-MAD, and not DFT, 4 runs (212 atoms): 21 to 30 s each on 4 vCPUs (AMD EPYC).", "PBEsol relaxation, in VASP, 4 runs (212 atoms): 563 to 1,643 s each on 32 vCPUs (AMD EPYC, Intel Xeon).", "r²SCAN single point with optical matrix elements, in VASP, 6 runs (212 atoms): 1,722 to 2,964 s each on 32 vCPUs (AMD EPYC, Intel Xeon).", "PBEsol single point with optical matrix elements, in VASP, 6 runs (212 atoms): 965 to 2,095 s each on 32 vCPUs (AMD EPYC, Intel Xeon).", "LDA single point with optical matrix elements, in VASP, 6 runs (212 atoms): 1,550 to 2,710 s each on 32 vCPUs (AMD EPYC, Intel Xeon)."]}